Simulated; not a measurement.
{"formula": "Ca2AgBiS4", "space_group": "Fmm2", "property": "point defect", "of": {"defect": "V on Ca's site"}, "method": {"name": "DD-RSH-CAM supercell at one k-point, with the atoms held where r²SCAN left them after a search in PBEsol, and corrected for its size", "program": "Our DFT code for the hybrid's energies, with VASP 6.6.1 for the search and the defect's orbitals, our DFT code for the band gap and the permittivities, our DFT code for the step to the valence-band top, and pydefect 0.10.1 for the correction", "known_error": "Only four levels of V to Ni in semiconductors were checked, which were 0.5 eV from measured ones on average and up to 1.2. Any check of this hybrid's levels against measurement, here or in the notes, used r²SCAN's step from the supercell's highest filled level to the valence-band top. None was repeated with the hybrid's own step, which is used here. That step is calculated in our DFT code. At its one k-point the perfect supercell has relaxed to a structure that differs by 0.10 Å (root mean square) from the crystal's own cell. The band edges are that cell's, and the supercell's may differ, so the levels' places in the gap are less sure. Those checks against measurement, and any on this hybrid's levels in the notes, took its energies from VASP, and weren't repeated with our DFT code's, which are used here."}, "notes": ["Charges from +3 to −1 were calculated, in a supercell of 48 atoms whose images lie 10.6 Å apart. There, at one mean-value k-point, away from Γ, VASP relaxed 29 defect structures with PBEsol, and then, with r²SCAN, the best at each charge that the defect held. A relaxation stops, often at its first step in the second functional, once it is predicted to gain under 4 meV more in the first or 8 meV in the second, and that gain is counted. One that runs out of steps may have up to 50 meV left. The size correction (after Kumagai and Oba) uses a static permittivity of 26 to 71 by axis.", "Where V has a partly filled d or f shell, its levels are less sure, since its structures and spins come from semilocal functionals, and a hybrid too can misplace such a shell.", "Only the nearest neighbours are listed, so longer bonds may be left out.", "The remaining notes are on the crystal's structure and ground state.", "The ground state's two gaps alone don't show whether spin–orbit coupling has inverted the bands.", "r²SCAN puts Cu's and Ag's filled d levels too high, so such a compound's gap is typically 0.6 to 1.1 eV too narrow, and can close.", "With spin–orbit coupling a gap in r²SCAN is usually too narrow, unless the bands are inverted, so it needn't be nearer the real one than the gap without."], "caution": "Some of these results are doubtful; see the notes after them.", "values": {"host_band_gap_eV": 1.42, "stable_charges": [1, 0], "transition_levels": [{"charges": "+1/0", "above_valence_band_eV": 0.08, "below_conduction_band_eV": 1.34}]}, "structure": {"cell": {"a": 8.003, "b": 11.466, "c": 8.03}, "sites": [["Ag", "4a", 0, 0, 0], ["Ca", "8b", 0.25, 0.25, 0.2178], ["Bi", "4a", 0, 0, 0.4846], ["S", "8c", 0, 0.2459, 0.4687], ["S", "8d", 0.2394, 0, 0.7117]], "relaxed_in": "r²SCAN", "starting_structure": "a calculated one from the Alexandria database"}, "ground_state": {"method": "r²SCAN", "program": "our DFT code", "energy_above_hull_meV_per_atom": 13, "magnetic_order": "none"}, "notes_on_the_results": {"notes": ["VASP then ran DD-RSH-CAM on four of the defect's structures and on the perfect cell, with the atoms held. Those are the states that were stable in r²SCAN or might become so, with any other spin that lay lowest in PBEsol but that neither of the two could hold, and the hybrid hasn't tested any other charge. The valence-band top is the perfect cell's highest level, moved by DD-RSH-CAM's own step from its k-point to the true top, and the gap of 1.4 eV is DD-RSH-CAM's by our DFT code. These values leave out spin–orbit coupling, which narrows the ground state's gap by 0.68 eV. The step from the perfect cell's highest filled level to the valence-band top is 0.44 eV, by two DD-RSH-CAM runs in our DFT code on r²SCAN's structures: the perfect supercell at its one k-point, and the crystal's own cell on a k-mesh. Having only one k-point shifts that level, usually downwards through the exact exchange, and counting the step from it cancels that error. DD-RSH-CAM's share of exact exchange falls from 100% at short range to 11% at long range, which is the inverse of the crystal's electronic permittivity, and is half way between at 0.4 Å. Our DFT code then ran each of VASP's DD-RSH-CAM supercells again, with its own PAW files, starting from VASP's spins, and sought no other spin. The hybrid's energies and forces, the potentials for its size corrections and the perfect cell's levels are all our DFT code's. VASP's runs give only the shapes and heights of the defect's orbitals, which decide whether a state counts, and the atoms' shares of the spin.", "As the Fermi level rises through the gap, the defect's charge goes from +1 to 0. (+1/0) lies 0.08 eV above the valence-band top and 1.34 eV below the conduction-band bottom. No negative state was found to be stable in the gap.", "Counting from the valence-band top, the study from r²SCAN's energies, in HSE06's gap of 1.3 eV, has (+2/+1) at 0.12 eV; (+1/0) at 0.51 eV. That puts (+2/+1) 1.19 eV and (+1/0) 0.80 eV below HSE06's conduction-band bottom.", "At a charge of +1, with two unpaired electrons and 95% of the atoms' spin on one V, it has 6 S at 2.46 to 2.69 Å, where Ca had 6 S at 2.83 to 2.87 Å. At a charge of 0, with three unpaired electrons and 96% of the atoms' spin on one V, it has 6 S at 2.64 to 2.72 Å, where Ca had 6 S at 2.83 to 2.87 Å.", "The level (+1/0) lies so near the valence-band top that the charge +1 may not be stable."]}, "run_times": {"this_property": ["Our DFT code, r²SCAN DFPT permittivity and Born charges with their ground state (8 atoms, 128 k-points, 9×9×9 k-mesh for the density and further k-points of its own for the field's response): 1.8 min on 16 vCPUs (AMD EPYC).", "Our DFT code, RPA@r²SCAN dielectric matrix at one q-point with its ground state (8 atoms, 4 k-points, 768 empty bands, 150 eV screening cutoff): 19 s on 16 vCPUs (AMD EPYC).", "Our DFT code, DD-RSH-CAM single point, 2 runs (8 atoms, 75 k-points): 50 to 62 s each on 16 vCPUs.", "Our DFT code, DD-RSH-CAM's screened stand-in single point with band energies (8 atoms, 75 k-points, bands at 7 k-points): 94 s on 16 vCPUs (AMD EPYC).", "Our DFT code, r²SCAN single point (8 atoms, 4×4×4 k-mesh): 14 s on 4 vCPUs (AMD EPYC).", "Our DFT code, HSE06 single point with band energies (8 atoms, 75 k-points, bands at 7 k-points): 79 s on 16 vCPUs (AMD EPYC).", "Our DFT code, HSE06 single point (8 atoms, 75 k-points): 37 s on 16 vCPUs (AMD EPYC).", "Our DFT code, r²SCAN single point with band energies (8 atoms, 5×5×5 k-mesh, bands at 4 k-points): 10 s on 4 vCPUs (AMD EPYC).", "Our DFT code, r²SCAN DFPT Γ-point phonons, permittivity and Born charges with their ground state (8 atoms, 128 k-points, 9×9×9 k-mesh for the density and further k-points of its own for the field's response): 2.1 min on 16 vCPUs (AMD EPYC).", "Our DFT code, r²SCAN DFPT Γ-point phonons with their ground state (8 atoms, 432 k-points): 50 s on 16 vCPUs (AMD EPYC).", "pydefect, finite-size charge corrections, 38 runs: 2 to 5 s each on 4 vCPUs, summing to 1.7 min.", "Our DFT code, DD-RSH-CAM single point of the perfect supercell for the step to the valence-band top (48 atoms, 1 k-point): 17 s on 16 vCPUs (Intel Xeon).", "Our DFT code, DD-RSH-CAM single point with band edges for the step to the valence-band top (8 atoms, 125 k-points): 40 s on 16 vCPUs (Intel Xeon).", "Our DFT code, DD-RSH-CAM single point of a supercell, 5 runs (48 atoms, 1 k-point): from 3.4 min to 17 min (spin-polarised) on 4 vCPUs (Intel Xeon), summing to 50 min.", "Its runs, timed or not, include those on the perfect crystal, and the semilocal search for the defect's structures."]}}